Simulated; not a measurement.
{"formula": "CaSi2", "space_group": "P6_3mc", "property": "relaxed structure and formation energy", "method": {"name": "r²SCAN", "program": "dft", "known_error": "On alloys and other crystals with few anions or none in our tests, it missed measured formation enthalpies by 0.05 eV per atom and volumes by 1.5% on average. Its competing phases and elements may have used any of our builds. Put on one zero, their energies agreed within 0.13 meV per atom in nine of ten, but about one magnetic run in fifty ended in another state."}, "notes": ["A learned potential took the relaxation's first steps, and DFT finished it. No distortion of lower symmetry was looked for, except any that an order of spins or orbitals brings, so the crystal may be unstable against one.", "The hull is built from a list of measured and predicted phases of these elements, in the same method. Most of those were relaxed by a learned potential and then loosely by DFT, which in a few left the potential's cell as it was.", "The states at the Fermi level are averaged over about 0.1 eV.", "A label such as Si1 counts that element's sites, in the structure's order.", "The formation energy is relative to fcc Ca and diamond Si."], "caution": "Some of these results are doubtful; see the notes after them.", "structure": {"cell": {"a": 3.861, "c": 10.206}, "sites": [["Ca", "2b", "1/3", "2/3", 0], ["Si", "2a", 0, 0, 0.215], ["Si", "2b", "1/3", "2/3", 0.3037]], "relaxed_in": "r²SCAN", "before_relaxation": {"source": "a calculated one from the Alexandria database", "space_group": "P6_3mc", "cell": {"a": 3.866, "c": 10.244}, "sites": [["Ca", "2b", "1/3", "2/3", 0], ["Si", "2a", 0, 0, 0.2141], ["Si", "2b", "1/3", "2/3", 0.304]]}}, "values": {"formation_energy_eV_per_atom": -0.426, "energy_above_hull_meV_per_atom": 0, "cohesive_energy_eV_per_atom": 4.23, "band_gap_eV": 0.0, "states_at_fermi_level_per_eV_per_atom": 0.12, "unenhanced_sommerfeld_coefficient_mJ_per_K2_per_mol_of_atoms": 0.28, "density_g_per_cm3": 2.43, "volume_Å3_per_atom": 21.96, "magnetic_order": "none", "dimensions_of_bonding": 3, "is_polar": true, "nearest_neighbours_Å": {"Si–Si": 2.41, "Ca–Si": 3.0}, "neighbours": {"Ca": "7 Si (3 at 3.00, 1 at 3.10 and 3 at 3.13 Å) [3 more Si at 3.66 Å]", "Si1": "3 Si at 2.41 Å and 3 Ca at 3.13 Å [3 more Ca at 3.66 Å]", "Si2": "3 Si at 2.41 Å and 4 Ca (3 at 3.00 and 1 at 3.10 Å)"}, "shortest_distances_of_other_pairs_Å": {"Ca–Ca": 3.86}, "lowest_mixture_of_other_formulas": [{"formula": "Ca3Si4", "space_group": "P6_3/m", "share_of_atoms": 0.778, "formation_energy_eV_per_atom": -0.534, "structure_is_from": "the Materials Project"}, {"formula": "Si", "share_of_atoms": 0.222}], "energy_above_that_mixture_meV_per_atom": -11}, "measured": ["Measured on CaSi2 (6-layer polytype, R-3m): band gap 0 eV (metallic, no gap).", "Measured on CaSi2 (3-layer polytype, R-3m): band gap 0 eV (metallic, no gap).", "Measured on CaSi2 (hexagonal, R-3m): density 2.456 g/cm³.", "Measured on CaSi2 (C12, R-3m): density 2.5 g/cm³.", "Measured on CaSi2 (R-3m): formation enthalpy -113 kJ/mol (give or take 0.017, at 298 K, from vapour pressures by Knudsen effusion).", "Measured on CaSi2 (R-3m): formation enthalpy -151.04 kJ/mol.", "Measured on CaSi2 (C12, R-3m): formation enthalpy -151 kJ/mol (298 K).", "Measured on CaSi2 (P-3m1): volume 22.25 Å³/atom (diffraction)."], "notes_on_the_results": {"notes": ["Another structure of this formula, one from the Materials Project in space group R-3m, lies 5 meV per atom below the crystal, which counts as a tie, and has nearly the same volume.", "No moments survive from a start with parallel spins.", "Its electrons could fill whole bands, but these overlap the next by at least 1.11 eV."]}, "run_times": {"relaxation_and_ground_state": ["The learned potential PET-MAD, first guess at the structure, which DFT may not use (6 atoms): 13 s on 4 vCPUs (AMD EPYC).", "r²SCAN single point, 4 runs (6 atoms): from 8 s (845 k-points) to 15 s (108 k-points, spin-polarised) on 4 vCPUs, summing to 39 s.", "r²SCAN relaxation (6 atoms, 400 k-points, 4 steps): 16 s on 4 vCPUs (Intel Xeon).", "r²SCAN relaxation (6 atoms, 845 k-points, 5 steps): 6 s on 16 vCPUs (Intel Xeon).", "r²SCAN single point with band energies (6 atoms, 400 k-points, bands at 156 k-points): 19 s on 4 vCPUs (Intel Xeon).", "Together these used 7.4 vCPU-minutes."]}}